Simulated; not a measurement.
{"formula": "WP2O7", "space_group": "Pa-3", "property": "band gap", "method": {"name": "HSE06, without phonons or spin–orbit coupling", "program": "dft", "known_error": "In our one test on a magnet of a 4d or 5d metal HSE06's gap was about 2 eV wider than the measured one, and in 44 magnetic insulators of 3d metals it missed by 0.7 eV on average."}, "notes": ["Those differ slightly, which adds to the error of any difference between the runs, and can by itself fail a check.", "Spin–orbit coupling, which is left out, may change this gap.", "An atomic sphere holds only a third to three quarters of a 4d or 5d ion's spin.", "The remaining notes are on the crystal's structure and ground state.", "A real form can lie above another if it is made at high pressure or temperature. DFT can also misrank two forms, as r²SCAN puts rutile above anatase, and hcp Co above bcc.", "The gap in r²SCAN+U may be too narrow, but a U on Mo or W can also open a gap in a crystal that is really a metal.", "The magnetic orders were compared without spin–orbit coupling, which is strong on W, and can change which is lowest.", "r²SCAN+U can choose the wrong magnetic order, or give one to a crystal that really has none."], "caution": "Some of these results are doubtful; see the notes after them.", "structure": {"cell": {"a": 8.292}, "sites": [["W", "4a", 0, 0, 0], ["P", "8c", 0.39, 0.39, 0.39], ["O", "4b", 0.5, 0.5, 0.5], ["O", "24d", 0.0547, 0.7183, 0.4094]], "relaxed_in": "r²SCAN+U (U = 3 eV on W)", "starting_structure": "a calculated one from the Materials Project"}, "values": {"band_gap_eV": 1.57, "gap_type": "indirect", "valence_top_at": "X", "conduction_bottom_at": "Γ", "least_direct_gap_eV": 1.63, "least_direct_gap_at": "X", "band_gap_with_spin_orbit_eV": null, "sizes_of_the_largest_moments_within_atomic_spheres_μB": {"W": 0.94}}, "ground_state": {"method": "r²SCAN+U", "program": "dft", "energy_above_hull_meV_per_atom": 38, "band_gap_eV": 1.79, "band_gap_with_spin_orbit_eV": 1.78, "magnetic_order": "antiferromagnetic"}, "notes_on_the_results": {"notes": ["HSE06 can hold up moments and open a false gap in a compound of a 4d or 5d metal that is really a metal, as many ruthenates and molybdates are.", "HSE06 with spin–orbit coupling isn't set up here for magnets. The change that the coupling makes in r²SCAN+U would leave a gap of 1.57 eV, but what it does to this partly filled shell there needn't hold in HSE06.", "The remaining notes are on the crystal's structure and ground state.", "The crystal lies 38 meV per atom above another structure of this formula, one from the Materials Project in space group P2_1."]}, "run_times": {"this_property": ["HSE06 single point with band energies (40 atoms, 3×3×3 k-mesh, bands at 4 k-points, spin-polarised): 1.9 min on 32 vCPUs (AMD EPYC).", "PBEsol+U single point, 2 runs (40 atoms, 4 k-points, spin-polarised): 13 to 14 s each on 4 vCPUs (AMD EPYC).", "PBEsol+U search for the lowest filling of the orbitals (40 atoms, 4 k-points, spin-polarised, light settings): 2.3 min on 4 vCPUs (AMD EPYC).", "HSE06 single point with band energies (40 atoms, 3×3×3 k-mesh, bands at 4 k-points, spin-polarised): 8.4 min on 32 vCPUs (AMD EPYC).", "Together these used 5.7 vCPU-hours."]}}